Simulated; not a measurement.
{"formula": "C32H28Cl2CuN4O2", "space_group": "P-1", "property": "orbital make-up of the electronic states", "method": {"name": "r²SCAN+rVV10, with Löwdin's projections of the states", "program": "our DFT code", "known_error": "In our tests on 61 crystals, our DFT code and VASP agreed within 0.05 eV on a centre and 1 point on a share nine times in ten, but another choice of orbitals often changes a share by 10 to 60% of itself, and typically moves a centre by 0.1 eV, or by 0.3 for an early metal's d and 0.7 for a metal's p."}, "notes": ["Our DFT code projects the states on free atoms' orbitals, made orthogonal by Löwdin's method, and our own script averages over energy, so counts and shares are approximate.", "A shell's centre is the mean energy of the middle 80% of its filled states, over all its element's atoms, and its marks are the means around their 10% and 90% points. Its count includes its share of the bonds, so a formally empty shell has one too.", "What a shell has below the lowest energy that is counted, as in the 2s bands of N, O and F, is left out, so its count can be short.", "Energies are from the valence-band top, and states are counted down to −12 eV. A shell may have gaps between its marks, so its centre is a mean and needn't be a level. Weight in a distant band can pull a mark far out, and the centre too.", "The shares of the highest filled and the lowest empty state are means over any states that are degenerate with them. Those within 0.3 eV can differ, since a flatter band nearby can outweigh that state.", "The rest of the states lies in shells that aren't named, such as most elements' outer s, or in no orbital, as between the atoms. Most metals' empty p shells aren't projected on, so their neighbours' counts and shares take in part of that weight.", "The remaining notes are on the crystal's structure and ground state.", "r²SCAN binds monovalent Cu in halides too weakly against divalent Cu and the metal, by 0.3 to 0.5 eV for each Cu atom in our tests against measurement. So it makes the real CuCl, CuBr and CuI unstable, and halides with less Cu too stable.", "Without a U, the gap in r²SCAN+rVV10 of a compound with moments on an open d shell can be several times too narrow.", "r²SCAN+rVV10 can choose the wrong magnetic order, or give one to a crystal that really has none."], "caution": "The crystal's structure or ground state is in some doubt; see the notes after the results.", "values": {"filled_shells": {"N 2p": {"electrons_per_atom": 3.2, "centre_eV": -5.72, "lower_mark_eV": -10.0, "upper_mark_eV": -1.3}, "H 1s": {"electrons_per_atom": 0.7, "centre_eV": -5.75, "lower_mark_eV": -9.5, "upper_mark_eV": -3.4}, "Cu 3d": {"electrons_per_atom": 9.3, "centre_eV": -2.15, "lower_mark_eV": -4.1, "upper_mark_eV": -0.8}, "C 2p": {"electrons_per_atom": 2.7, "centre_eV": -5.24, "lower_mark_eV": -9.5, "upper_mark_eV": -1.5}, "O 2p": {"electrons_per_atom": 4.6, "centre_eV": -4.26, "lower_mark_eV": -7.4, "upper_mark_eV": -1.4}, "Cl 3p": {"electrons_per_atom": 5.6, "centre_eV": -1.76, "lower_mark_eV": -3.6, "upper_mark_eV": -0.9}}, "shares_within_0.3_eV_of_the_valence_band_top_percent": {"Cl 3p": 33, "Cu 3d": 24, "C 2p": 20, "N 2p": 15, "O 2p": 1, "the rest": 7}, "shares_within_0.3_eV_of_the_conduction_band_bottom_percent": {"C 2p": 42, "N 2p": 22, "Cu 3d": 17, "Cl 3p": 8, "O 2p": 6, "the rest": 4}, "shares_of_the_highest_filled_state_percent": {"Cl 3p": 33, "Cu 3d": 24, "C 2p": 19, "N 2p": 16, "O 2p": 1, "the rest": 7}, "shares_of_the_lowest_empty_state_percent": {"Cu 3d": 51, "Cl 3p": 22, "N 2p": 10, "C 2p": 9, "H 1s": 1, "the rest": 7}, "other_spins_edge_below_the_valence_band_top_eV": 0.37, "other_spins_edge_above_the_conduction_band_bottom_eV": 0.0, "top_and_bottom_have_opposite_spins": true}, "structure": {"cell": {"a": 8.703, "b": 8.943, "c": 9.635, "alpha": 75.11, "beta": 67.39, "gamma": 79.73}, "sites": [["N", "2i", 0.0983, 0.8233, 0.1261], ["N", "2i", 0.2016, 0.5333, 0.9148], ["H", "2i", 0.0586, 0.2451, 0.3524], ["H", "2i", 0.1011, 0.2689, 0.5881], ["H", "2i", 0.1449, 0.5463, 0.7226], ["H", "2i", 0.1882, 0.3522, 0.8197], ["H", "2i", 0.1873, 0.8736, 0.6224], ["H", "2i", 0.2618, 0.5628, 0.3478], ["H", "2i", 0.3532, 0.4704, 0.7069], ["H", "2i", 0.3464, 0.9519, 0.1297], ["H", "2i", 0.393, 0.2492, 0.9485], ["H", "2i", 0.3777, 0.1857, 0.4803], ["H", "2i", 0.3964, 0.9646, 0.3642], ["H", "2i", 0.4232, 0.7554, 0.6369], ["H", "2i", 0.4261, 0.371, 0.4728], ["H", "2i", 0.5009, 0.1587, 0.1625], ["Cu", "1a", 0, 0, 0], ["C", "2i", 0.0062, 0.7829, 0.4041], ["C", "2i", 0.0315, 0.795, 0.5344], ["C", "2i", 0.1194, 0.6725, 0.9444], ["C", "2i", 0.1208, 0.8399, 0.2596], ["C", "2i", 0.1451, 0.692, 0.0856], ["C", "2i", 0.1712, 0.8612, 0.5201], ["C", "2i", 0.2223, 0.4716, 0.7835], ["C", "2i", 0.2334, 0.5492, 0.1385], ["C", "2i", 0.2599, 0.9082, 0.2439], ["C", "2i", 0.2702, 0.4588, 0.0277], ["C", "2i", 0.2858, 0.9159, 0.3754], ["C", "2i", 0.2904, 0.4949, 0.2612], ["C", "2i", 0.3651, 0.3181, 0.0342], ["C", "2i", 0.3848, 0.3518, 0.2714], ["C", "2i", 0.4224, 0.2674, 0.1565], ["C", "2i", 0.4445, 0.2856, 0.4035], ["O", "2i", 0.0381, 0.764, 0.8756], ["Cl", "2i", 0.261, 0.0541, 0.8275]], "relaxed_in": "r²SCAN+rVV10", "starting_structure": "a measured one from the Crystallography Open Database"}, "ground_state": {"method": "r²SCAN+rVV10", "program": "our DFT code", "energy_above_hull_meV_per_atom": 204, "magnetic_order": "ferromagnetic", "kind_of_order_is_decided_in_this_method": false}, "notes_on_the_results": {"notes": ["The remaining notes are on the crystal's structure and ground state.", "The magnetic order is undecided, since the lowest states are too close to rank with confidence. The spins lie 8.7 Å or more apart and hardly couple, so they would be paramagnetic at all but the lowest temperatures."]}, "run_times": {"this_property": ["Our DFT code, r²SCAN+rVV10 single point with density of states (69 atoms, 3×3×3 k-mesh, 7×7×7 k-mesh for the density of states, spin-polarised): 5.6 min on 16 vCPUs (AMD EPYC)."]}}